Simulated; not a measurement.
{"formula": "Ti2FeRhSb2", "space_group": "R3m", "property": "surface energy and work function", "of": {"face": "(1 0 -1 1)", "terminations": ["Sb, with Ti at 0.91 Å and Fe at 1.36 Å beneath it as cut", "Rh, with Ti at 0.47 Å beneath it as cut"]}, "method": {"name": "r²SCAN on a slab", "program": "dft", "known_error": "In our r²SCAN tests on four faces of Fe and Ni, work functions were 0.25 to 1.0 eV too low, and Fe's mean surface energy matched measurement; other magnets' are untested."}, "notes": ["The slab was started in the crystal's magnetic order, and no other was tried at the face.", "The surface stress is rough: in our test on one face of a metal, it went from 0.8 to 1.9 N/m with the mesh and the thickness.", "The moments are sizes, for each element's outermost atoms, however deep those lie. Each is within a sphere whose radius is about 0.4 of its atom's shortest bond, so a change in that bond at the face changes the value by that alone.", "The slab's two sides differ, so its energy and stress are their means, and any pair of numbers is in the order of the terminations.", "The slab is bare and stoichiometric. A learned potential (PET-OMat) chose its cut and starting positions, from which r²SCAN relaxed it, with its middle held. A reconstruction may have been missed, and no other thickness was tried.", "The values leave out spin–orbit coupling.", "The remaining notes are on the crystal's structure and ground state.", "r²SCAN puts the magnetic metals Cr, Fe and Co too low in energy beside many of their compounds, so one that has been made can seem unstable, most of all where that element is among its competing phases.", "r²SCAN can give a metal moments that are too large, or that the real one lacks, and can choose the wrong order."], "structure": {"cell": {"a": 4.254, "c": 21.157}, "sites": [["Ti", "3a", 0, 0, 0], ["Ti", "3a", 0, 0, 0.4957], ["Fe", "3a", 0, 0, 0.1232], ["Rh", "3a", 0, 0, 0.6246], ["Sb", "3a", 0, 0, 0.2437], ["Sb", "3a", 0, 0, 0.7498]], "relaxed_in": "r²SCAN", "starting_structure": "a calculated one, made by putting other elements into a structure from the Materials Project or the Crystallography Open Database and relaxing it with the learned potential PET-OMat", "slab": {"atoms": 36, "thickness_A": 10.9, "surface_cell": {"a": 4.25, "b": 14.32, "gamma": 90.0}}}, "values": {"mean_surface_energy_J_per_m2": 1.81, "work_function_eV": [4.39, 3.48], "mean_tensile_surface_stress_averaged_over_directions_N_per_m": 1.4, "outer_atoms_move_out_from_slab_middle_A": [{"Sb": -0.14}, {"Rh": -0.24}], "moment_within_spheres_of_topmost_atoms_μB": [{"Ti": 0.35, "Fe": 2.7}, {"Ti": 1.16, "Fe": 2.09}], "their_moment_within_spheres_in_the_crystal_μB": [{"Ti": 0.43, "Fe": 1.93}, {"Ti": 0.67, "Fe": 1.93}]}, "ground_state": {"method": "r²SCAN", "program": "dft", "energy_above_hull_meV_per_atom": 21, "magnetic_order": "antiferromagnetic"}, "notes_on_the_results": {"notes": ["The cut breaks 16.4 Ti–Sb (2.97 to 3.10 Å), 6.6 Rh–Sb (2.65 Å), 6.6 Ti–Rh (2.61 Å), 3.3 Fe–Sb (2.60 Å) and 3.3 Ti–Fe (2.59 Å) bonds per nm², for the two new faces together.", "Another cut of this face gives 1.82 J/m², as the mean of its two sides."]}, "run_times": {"this_property": ["The learned potential PET-OMat, first guess at the structure, which DFT may not use (12 atoms): 8 s on 4 vCPUs (Intel Xeon).", "The learned potential PET-OMat, screening and relaxations of candidate slabs, 3 runs (at most 96 atoms): from 48 s (1 face) to 2.6 min (12 faces) on 16 vCPUs (AMD EPYC), summing to 4.7 min.", "r²SCAN relaxation in a fixed cell, 4 runs (spin-polarised, cell with vacuum): from 27 s (12 atoms, 81 k-points, 4 steps) to 21 min (72 atoms, 15 k-points, 6 steps) on 16 vCPUs (Intel Xeon), summing to 28 min.", "r²SCAN single point, 8 runs (spin-polarised): from 45 s (12 atoms, 845 k-points) to 17 min (72 atoms, 28 k-points, cell with vacuum) on 16 vCPUs, summing to 40 min.", "Together these used 20 vCPU-hours.", "These runs were for 4 cuts of its faces together."]}}